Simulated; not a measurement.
{"formula": "Ni2Ge(BO3)2", "space_group": "R-3", "property": "band gap", "method": {"name": "HSE06, without phonons or spin–orbit coupling", "program": "dft", "known_error": "In our tests on 44 magnetic insulators of 3d metals, HSE06 missed the measured gap, mostly an edge of absorption, by 0.7 eV on average, and was usually too wide."}, "notes": ["HSE06's band edges were sought on its k-mesh, at points where the ground state's bands lie at or near their edges, and where its own levels pointed to a narrower gap. So a place that symmetry doesn't fix is usually taken from those bands, and is only rough.", "Excitations within a partly filled d shell can absorb light far below this gap.", "Coordinates of k are in the reciprocal axes of the conventional cell.", "The remaining notes are on the crystal's structure and ground state.", "r²SCAN+U+rVV10 can choose the wrong magnetic order, or give one to a crystal that really has none."], "caution": "The crystal's structure or ground state is in some doubt; see the notes after the results.", "values": {"band_gap_eV": 3.99, "gap_type": "indirect", "valence_top_at": "near k = (0.23, 0.43, 0.63)", "conduction_bottom_at": "near k = (0.57, −0.22, 0.71)", "least_direct_gap_eV": 4.03, "least_direct_gap_at": "near k = (0.27, 0.37, 0.86)", "sizes_of_the_largest_moments_within_atomic_spheres_μB": {"Ni": 1.71}}, "structure": {"cell": {"a": 4.733, "c": 17.19}, "sites": [["Ni", "6c", 0, 0, 0.1744], ["Ge", "3a", 0, 0, 0], ["B", "6c", 0, 0, 0.4272], ["O", "18f", 0.0104, 0.2978, 0.5714]], "relaxed_in": "r²SCAN+U+rVV10 (U = 2.4 eV on Ni)", "starting_structure": "a calculated one from the Alexandria database"}, "ground_state": {"method": "r²SCAN+U+rVV10", "program": "dft", "energy_above_hull_meV_per_atom": 237, "band_gap_eV": 2.97, "magnetic_order": "antiferromagnetic"}, "notes_on_the_results": {"notes": ["The remaining notes are on the crystal's structure and ground state.", "The crystal's relaxation began in space group P-3 with 11 atoms in the primitive cell, and didn't keep that symmetry.", "The lowest calculated mixture of competing phases rests on the fitted energy of Ni, with which that metal's compounds are usually off by 0.1 eV for each of its atoms, and seldom by over 0.3. Alloys and other metal-rich compounds of Ni are left out in r²SCAN+U+rVV10, and one of them might lower the mixture."]}, "run_times": {"this_property": ["HSE06 single point with band energies (11 atoms, 80 k-points, bands at 13 k-points, spin-polarised): 59 s on 16 vCPUs (AMD EPYC)."]}}